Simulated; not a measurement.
{"formula": "Ta3S5", "space_group": "P1", "property": "relaxed structure and formation energy", "method": {"name": "r²SCAN", "program": "dft", "known_error": "On compounds other than oxides and halides in our tests, it missed measured formation enthalpies by 0.06 eV per atom and volumes by 1.6% on average. Its competing phases and elements may have used any of our builds. Put on one zero, their energies agreed within 0.13 meV per atom in nine of ten, but about one magnetic run in fifty ended in another state."}, "notes": ["A learned potential took the relaxation's first steps, and DFT finished it. No distortion of lower symmetry was looked for, except any that an order of spins or orbitals brings, so the crystal may be unstable against one.", "The values with spin–orbit coupling rest on a further run, with no atom moved. All the others leave it out.", "The hull is built from a list of measured and predicted phases of these elements, in the same method. Most of those were relaxed by a learned potential and then loosely by DFT, which in a few left the potential's cell as it was.", "In our tests the cohesive energies of 22 transition metals missed by 0.4 eV per atom on average, and a compound carries its elements' errors in proportion.", "A label such as Ta1 counts that element's sites, in the structure's order.", "The formation energy is relative to bcc Ta and orthorhombic S₈."], "caution": "Some of these results are doubtful; see the notes after them.", "values": {"formation_energy_eV_per_atom": -1.242, "energy_above_hull_meV_per_atom": 0, "cohesive_energy_eV_per_atom": 6.07, "band_gap_eV": 0.0, "states_at_fermi_level_per_eV_per_atom": 0.05, "unenhanced_sommerfeld_coefficient_mJ_per_K2_per_mol_of_atoms": 0.11, "density_g_per_cm3": 8.05, "volume_Å3_per_atom": 18.14, "magnetic_order": "none", "formation_energy_with_spin_orbit_eV_per_atom": -1.235, "band_gap_with_spin_orbit_eV": 0.0, "states_at_fermi_level_with_spin_orbit_per_eV_per_atom": 0.05, "dimensions_of_bonding": 3, "is_polar": true, "nearest_neighbours_Å": {"Ta–S": 2.36}, "neighbours": {"Ta1, Ta3, Ta4 and Ta6": "6 S at 2.42 to 2.53 Å and 7 Ta at 3.22 to 3.41 Å [TaS₆ trigonal prism]", "Ta2": "6 S at 2.36 to 2.54 Å [TaS₆ octahedron, angles 83 to 96°]", "Ta5": "6 S at 2.43 to 2.49 Å and 6 Ta at 3.30 to 3.38 Å [TaS₆ trigonal prism]", "S1, S5 and S9": "4 Ta at 2.36 to 2.52 Å", "S2, S4 and S8": "4 Ta at 2.48 to 2.54 Å", "S3, S6, S7 and S10": "3 Ta at 2.45 to 2.49 Å"}, "lowest_mixture_of_other_formulas": [{"formula": "Ta5S8", "space_group": "P6_3/mmc", "share_of_atoms": 0.717, "formation_energy_eV_per_atom": -1.24, "structure_is_by_analogy": true}, {"formula": "Ta27S50", "space_group": "P1", "share_of_atoms": 0.283, "formation_energy_eV_per_atom": -1.228, "structure_is_from": "the Materials Project"}], "energy_above_that_mixture_meV_per_atom": -5}, "structure": {"cell": {"a": 5.796, "b": 7.132, "c": 7.891, "alpha": 108.34, "beta": 97.19, "gamma": 105.59}, "sites": [["Ta", "1a", 0, 0, 0], ["Ta", "1a", 0.0739, 0.3143, 0.78], ["Ta", "1a", 0.1974, 0.3949, 0.3997], ["Ta", "1a", 0.4051, 0.7927, 0.7963], ["Ta", "1a", 0.5998, 0.1948, 0.1924], ["Ta", "1a", 0.8027, 0.5905, 0.5953], ["S", "1a", 0.0356, 0.6508, 0.91], ["S", "1a", 0.1034, 0.9507, 0.6907], ["S", "1a", 0.2348, 0.0425, 0.2973], ["S", "1a", 0.303, 0.3566, 0.093], ["S", "1a", 0.451, 0.4371, 0.7016], ["S", "1a", 0.5007, 0.7469, 0.4939], ["S", "1a", 0.6341, 0.8428, 0.0991], ["S", "1a", 0.7022, 0.1538, 0.8893], ["S", "1a", 0.8192, 0.2231, 0.4875], ["S", "1a", 0.9029, 0.5516, 0.2956]], "relaxed_in": "r²SCAN", "before_relaxation": {"source": "a guess, made by putting other elements into another crystal's structure, and relaxing or resizing it with learned potentials", "space_group": "P1", "cell": {"a": 5.828, "b": 7.141, "c": 7.907, "alpha": 108.03, "beta": 97.19, "gamma": 105.7}, "sites": [["Ta", "1a", 0, 0, 0], ["Ta", "1a", 0.072, 0.3217, 0.7783], ["Ta", "1a", 0.1961, 0.3965, 0.4007], ["Ta", "1a", 0.4015, 0.7927, 0.7951], ["Ta", "1a", 0.5998, 0.1966, 0.1922], ["Ta", "1a", 0.8048, 0.591, 0.5973], ["S", "1a", 0.0346, 0.6537, 0.9111], ["S", "1a", 0.1023, 0.9534, 0.6932], ["S", "1a", 0.2352, 0.0465, 0.298], ["S", "1a", 0.2996, 0.357, 0.0916], ["S", "1a", 0.4487, 0.4386, 0.7017], ["S", "1a", 0.503, 0.7455, 0.4954], ["S", "1a", 0.6333, 0.8451, 0.0974], ["S", "1a", 0.703, 0.155, 0.8877], ["S", "1a", 0.818, 0.2253, 0.4875], ["S", "1a", 0.9009, 0.5505, 0.2963]]}}, "notes_on_the_results": {"notes": ["The states at the Fermi level are averaged over about 0.1 eV. Its bands overlap so little that this average may be what gives it most of them, so they and the Sommerfeld coefficient are only rough.", "Through its 6 S, each Ta shares a face with 0 to 1 Ta, edges with 3 to 7 Ta, and corners with 1 to 9 Ta (Ta–S–Ta 133 to 172°).", "The relaxed crystal is itself among the listed phases, one built by analogy with a form of Nb₃S₅.", "No lower state came from starting with parallel or opposed spins.", "It has no gap, as the valence and conduction bands overlap, by at least 0.10 eV.", "With spin–orbit coupling it has no gap, as the valence and conduction bands overlap by at least 0.07 eV. Without it there is none, as they overlap by at least 0.10 eV. The two overlaps come from different k-points, so a change in them needn't all be the coupling's.", "Its bands, in r²SCAN, touch or overlap only slightly, and that functional can close a real gap."]}, "run_times": {"relaxation_and_ground_state": ["The learned potential PET-MAD, first guess at the structure, which DFT may not use (16 atoms): 13 s on 4 vCPUs (Intel Xeon).", "r²SCAN single point, 13 runs: from 9 s (16 atoms, 120 k-points, light settings) to 59 s (32 atoms, 60 k-points, spin-polarised, light settings) on 16 vCPUs (AMD EPYC), summing to 6.0 min.", "r²SCAN relaxation (16 atoms, 160 k-points, 6 steps): 35 s on 16 vCPUs (AMD EPYC).", "r²SCAN single point with band energies, 3 runs (16 atoms, 175 k-points): from 19 s (bands at 30 k-points) to 57 s (bands at 427 k-points) on 16 vCPUs (AMD EPYC), summing to 96 s.", "r²SCAN single point with density of states (16 atoms, 80 k-points, 640-point k-mesh for the density of states): 21 s on 16 vCPUs (AMD EPYC).", "r²SCAN+SOC single point with density of states (16 atoms, 80 k-points, 640-point k-mesh for the density of states): 2.5 min on 16 vCPUs (AMD EPYC).", "r²SCAN+SOC single point with band energies (16 atoms, 80 k-points, bands at 16 k-points): 47 s on 16 vCPUs (AMD EPYC).", "Together these used 3.2 vCPU-hours."]}}